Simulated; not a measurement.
{"formula": "LaZrAsO", "space_group": "P4/nmm", "property": "orbital make-up of the electronic states", "method": {"name": "r²SCAN, with Löwdin's projections of the states", "program": "our DFT code", "known_error": "In our tests on 61 crystals, our DFT code and VASP agreed within 0.05 eV on a centre and 1 point on a share nine times in ten, but another choice of orbitals often changes a share by 10 to 60% of itself, and typically moves a centre by 0.1 eV, or by 0.3 for an early metal's d and 0.7 for a metal's p."}, "notes": ["Our DFT code projects the states on free atoms' orbitals, made orthogonal by Löwdin's method, and our own script averages over energy, so counts and shares are approximate.", "A shell's centre is the mean energy of the middle 80% of its filled states, over all its element's atoms, and its marks are the means around their 10% and 90% points. Its count includes its share of the bonds, so a formally empty shell has one too.", "What a shell has below the lowest energy that is counted, as in the 2s bands of N, O and F, is left out, so its count can be short.", "Energies are from the Fermi level, and states are counted down to −12 eV, or −17 for As 4s. A shell may have gaps between its marks, so its centre is a mean and needn't be a level. Weight in a distant band can pull a mark far out, and the centre too.", "Densities of states are of both spins, and are converged to about 5%, except beside narrow peaks and in dips. Those at the Fermi level are averaged over about 0.1 eV, so beside a steep edge they take in its tail.", "The rest of the states lies in shells that aren't named, such as most elements' outer s, or in no orbital, as between the atoms. Most metals' empty p shells aren't projected on, so their neighbours' counts and shares take in part of that weight.", "The d shell of La is wide enough to take in part of the neighbours' states, so its weight in the filled states and at the Fermi level can be too high.", "The f shell of La is empty in the free atom, so its count is mixed in from other states, and its weight in the filled states and at the Fermi level depends much on the projection."], "structure": {"origin_choice": 2, "cell": {"a": 4.291, "c": 9.221}, "sites": [["La", "2c", 0.25, 0.25, 0.3791], ["Zr", "2a", 0.75, 0.25, 0], ["As", "2c", 0.25, 0.25, 0.8179], ["O", "2b", 0.75, 0.25, 0.5]], "relaxed_in": "r²SCAN", "starting_structure": "a calculated one from the Open Quantum Materials Database"}, "values": {"filled_shells": {"La 5d": {"electrons_per_atom": 1.4, "centre_eV": -4.08, "lower_mark_eV": -5.9, "upper_mark_eV": -1.4}, "La 4f": {"electrons_per_atom": 0.2, "centre_eV": -3.52, "lower_mark_eV": -4.7, "upper_mark_eV": -1.4}, "Zr 4d": {"electrons_per_atom": 3.1, "centre_eV": -1.88, "lower_mark_eV": -5.8, "upper_mark_eV": -0.2}, "As 4s": {"electrons_per_atom": 1.6, "centre_eV": -11.02, "lower_mark_eV": -11.3, "upper_mark_eV": -9.5}, "As 4p": {"electrons_per_atom": 3.8, "centre_eV": -2.96, "lower_mark_eV": -4.3, "upper_mark_eV": -2.0}, "O 2p": {"electrons_per_atom": 4.7, "centre_eV": -4.16, "lower_mark_eV": -4.8, "upper_mark_eV": -3.1}}, "states_at_the_fermi_level_per_eV_per_atom": 0.51, "mean_states_per_eV_per_atom_in_ranges_from_the_fermi_level": {"−1.5 to 0 eV": 0.33, "−0.3 to 0 eV": 0.48, "0 to 0.3 eV": 0.45, "0 to 1.5 eV": 0.29}, "shares_at_the_fermi_level_percent": {"Zr 4d": 68, "As 4p": 13, "La 5d": 9, "La 4f": 3, "O 2p": 2, "the rest": 5}, "states_at_the_fermi_level_per_eV_per_atom_of_its_element": {"La 5d": 0.18, "La 4f": 0.053, "Zr 4d": 1.38, "As 4s": 0.007, "As 4p": 0.27, "O 2p": 0.046}}, "ground_state": {"method": "r²SCAN", "program": "our DFT code", "energy_above_hull_meV_per_atom": 144, "magnetic_order": "none"}, "notes_on_the_results": {"notes": ["Within 1.5 eV of the Fermi level the density of states, per eV and atom and averaged over about 0.1 eV, is highest (0.53) at −0.50 eV. It stays above half of that from −0.93 to +0.88 eV. Within 1.5 eV of the Fermi level it is lowest (0.067) at the lower end of that range."]}, "run_times": {"this_property": ["Our DFT code, r²SCAN single point with density of states (8 atoms, 256 k-points, 1,575-point k-mesh for the density of states): 42 s on 4 vCPUs (Intel Xeon)."]}}